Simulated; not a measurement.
{"material": "amorphous Ni₆₀Fe₁₃B₁₂Si₁₀Cr₅", "nominal_atomic_percent": {"B": 12.0, "Cr": 5.0, "Fe": 13.0, "Ni": 60.0, "Si": 10.0}, "how_its_cells_were_made": "The learned potential PET-OMat-S 1.0 cooled 6 melts of about 100 atoms (starting temperature 2600 to 3000 K) at 71 to 83 K/ps, with its pressure corrected to DFT's, to 45% of their starting temperature, and then to 300 K in a few ps. VASP, in r²SCAN at one k-point, with collinear spin from a ferromagnetic start, then relaxed each glass's atoms and volume at 0 K. So fast a quench leaves more disorder than a real glass has, and the composition may really crystallise or unmix.", "cell": "Number 1 of 6. One cell's values scatter about the glass's.", "atoms_in_the_cell": {"B": 12, "Cr": 5, "Fe": 13, "Ni": 60, "Si": 10}, "structure": {"method": "A learned potential's quench, relaxed in r²SCAN by VASP.", "cubic_cell_side_angstrom": 10.156, "positions_angstrom": {"B": [[3.09, 6.44, 7.15], [0.73, 3.08, 9.47], [8.3, 1.52, 1.97], [5.01, 8.48, 9.89], [1.06, 6.88, 3.4], [8.19, 8.27, 8.89], [2.4, 3.27, 8.75], [3.3, 4.12, 5.19], [6.27, 5.34, 4.44], [4.31, 5.63, 1.95], [8.72, 1.98, 5.08], [0.12, 0.09, 10.15]], "Cr": [[2.09, 7.67, 5.31], [7.95, 2.99, 6.92], [3.42, 9.93, 0.19], [5.37, 6.28, 10.11], [0.88, 0.33, 4.16]], "Fe": [[3.02, 9.47, 2.83], [1.71, 0.83, 1.54], [9.89, 2.1, 0.74], [8.89, 6.18, 9.62], [8.39, 3.83, 1.74], [0.63, 0.96, 6.55], [10.01, 6.38, 5.19], [6.22, 7.94, 7.99], [1.04, 7.25, 7.82], [7.17, 0.06, 8.17], [4.54, 9.89, 8.06], [0.18, 8.8, 6.06], [7.95, 6.4, 3.7]], "Ni": [[4.26, 1.59, 1.61], [9.34, 1.53, 8.54], [7.91, 5.38, 5.84], [3.18, 0.04, 5.38], [6.72, 1.68, 5.19], [7.68, 3.72, 4.17], [3.84, 3.95, 3.23], [0.33, 4.45, 0.92], [9.85, 8.31, 3.75], [8.52, 0.4, 6.35], [3.58, 3.73, 7.16], [4.05, 5.89, 5.23], [3.32, 5.14, 9.16], [6.14, 4.61, 2.46], [0.84, 3.09, 7.47], [5.03, 0.41, 3.78], [4.6, 3.96, 0.71], [4.34, 2.36, 5.21], [6.22, 7.05, 5.62], [4.97, 5.94, 7.53], [8.21, 0.35, 0.19], [1.82, 5.13, 4.1], [8.39, 0.24, 4.0], [8.99, 3.79, 9.16], [3.08, 6.97, 3.14], [8.07, 8.38, 2.22], [1.5, 3.11, 2.72], [5.74, 0.34, 10.13], [6.93, 8.27, 0.19], [1.49, 8.84, 9.69], [6.56, 2.41, 1.25], [9.55, 2.25, 3.31], [9.69, 9.39, 8.28], [5.52, 6.76, 3.05], [5.52, 1.82, 7.25], [6.81, 0.3, 2.19], [9.88, 3.69, 5.38], [5.8, 4.15, 5.95], [2.36, 2.98, 0.54], [9.71, 6.5, 1.96], [4.07, 2.1, 9.2], [3.48, 7.68, 8.74], [1.25, 8.28, 1.93], [1.03, 5.02, 8.9], [6.96, 4.47, 0.06], [2.15, 9.43, 7.44], [1.92, 2.68, 5.23], [8.67, 7.28, 7.28], [9.71, 10.14, 2.03], [7.02, 2.27, 9.12], [9.46, 8.35, 0.33], [7.26, 5.34, 8.06], [1.75, 5.21, 6.46], [5.11, 8.86, 1.8], [2.47, 5.18, 1.56], [5.98, 9.7, 6.04], [3.41, 7.4, 0.88], [4.17, 8.08, 6.55], [1.57, 1.19, 9.09], [6.58, 8.75, 3.85]], "Si": [[3.03, 1.62, 3.51], [5.74, 2.55, 3.35], [4.46, 8.34, 4.38], [5.46, 3.91, 8.53], [9.93, 4.66, 3.33], [9.61, 5.08, 7.29], [8.09, 8.4, 5.38], [7.42, 6.33, 1.4], [1.26, 6.68, 0.24], [3.0, 1.53, 7.16]]}}, "density": {"method": "The volume that VASP's r²SCAN gave after the learned potential's quench.", "known_error": "Against 31 measured amorphous metals it was 3% high on average, and its root-mean-square error in a change was 9%.", "g_per_cm3": 7.8}}